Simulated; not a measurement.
{"material": "amorphous CaZrO₃ on 4H-SiC", "family": "amorphous insulators on GaN and silicon carbide", "design": {"channel": "4H-SiC", "host": "Zr", "guest": "Ca", "share": 0.5, "nitrogen": 0}, "what": "one periodic stack of amorphous CaZrO₃ and 4H-SiC(0001), with two interfaces", "formula": "Ca19Zr19C120H24O69Si120", "method": "Quenched from the melt with the learned potential PET-MAD, and partly relaxed in r²SCAN with the channel's inner planes held. The barriers use this stack's line-up, HSE06 edges for the channel, and dielectric-dependent PBE0 edges for the vibrating glass. The channel is two mirrored halves, whose backs are capped with hydrogen and face each other across a gap.", "check_against_measurements": {"summary": "Barriers for holes were compared with 18 photoemission values from three groups, mostly of simple oxides on GaN. A change of insulator within one group's values was 0.63 eV off, against 1.03 eV for predicting no change, but among the metal oxides alone it was hardly better than predicting no change. Barriers for electrons failed the same check (1.6 eV off, no better than no change), and oxynitrides, the interface's own dipole and the other properties are unchecked.", "properties": {"barrier for holes": {"bar": "missed, with an error in a change of 0.63 eV, where 0.5 was allowed and predicting no change gives 1.03", "least_change_taken_as_resolved": "0.65 eV"}}, "failed": {"barrier for electrons": "an error in a change of 1.63 eV, against a bar of 0.50 and 1.60 for predicting no change"}}, "known_limit": "Against 12 measured cases on GaN and SiC, ten of this method's conduction edges were within about 0.8 eV, as often high as low. MgO's was about 3 eV too low, and that of an oxide of Al and Ti 1.5 eV too high. So a change in the barrier for electrons between insulators was no better than predicting none.", "caveats": ["By our own rule, a cell is partly crystallised if its cations' strongest Bragg peak is over half a perfect crystal's. Glassy ones have 0.15 to 0.4 of it, and some lie between.", "The hybrid's gaps of these glasses can miss those of real films by about 2 eV either way. Silica's is 9.9 eV against a measured 8.9 (Afanas'ev and Stesmans, 2000), and MgO's barriers on GaN are 2.3 eV for holes and 0.1 for electrons, against a measured 1.2 and 2.8 (Supardan and colleagues, 2019)."], "quench_ps": 13.8, "partly_crystallised": false, "strongest_bragg_peak_of_the_cations": 0.392, "barriers_ev": {"electrons": 0.296, "holes": 2.419}, "r2scan_gap_at_one_k_point_ev": 0.864, "largest_force_left_ev_angstrom": 0.074, "structure_from_learned_potential": {"lattice_angstrom": [[9.228, 5.328, 0.0], [-9.228, 5.328, 0.0], [0.0, 0.0, 45.217]], "sites_fractional": [["Si", 0.999, 0.4991, 0.6076], ["Si", 0.1628, 0.8323, 0.6062], ["Si", 0.0023, 0.9992, 0.6079], ["Si", 0.1658, 0.3381, 0.608], ["Si", 0.3338, 0.6705, 0.6077], ["Si", 0.3333, 0.167, 0.5972], ["Si", 0.4955, 0.4998, 0.6057], ["Si", 0.6675, 0.8341, 0.6049], ["Si", 0.5028, 0.0016, 0.6054], ["Si", 0.6647, 0.334, 0.606], ["Si", 0.8284, 0.6646, 0.6075], ["Si", 0.8318, 0.1659, 0.606], ["C", 0.166, 0.6672, 0.5929], ["C", 0.3321, 0.9985, 0.5916], ["C", 0.1664, 0.17, 0.5927], ["C", 0.3309, 0.5024, 0.5929], ["C", 0.4995, 0.8339, 0.5919], ["C", 0.4999, 0.3352, 0.591], ["C", 0.6639, 0.6643, 0.592], ["C", 0.8364, 0.0006, 0.5922], ["C", 0.6659, 0.1686, 0.5918], ["C", 0.8325, 0.5, 0.5929], ["C", 0.9967, 0.8315, 0.5928], ["C", 0.0002, 0.3338, 0.5925], ["Si", 0.1661, 0.6661, 0.551], ["Si", 0.3331, 0.9989, 0.5494], ["Si", 0.1655, 0.1674, 0.5499], ["Si", 0.3324, 0.501, 0.5509], ["Si", 0.4997, 0.833, 0.5504], ["Si", 0.5008, 0.3344, 0.5492], ["Si", 0.6664, 0.6664, 0.5505], ["Si", 0.8341, 0.9999, 0.5507], ["Si", 0.6671, 0.1672, 0.5504], ["Si", 0.8338, 0.5002, 0.551], ["Si", 0.9984, 0.8322, 0.5509], ["Si", 0.0003, 0.3339, 0.5509], ["C", 0.1667, 0.5, 0.5366], ["C", 0.3333, 0.8333, 0.5366], ["C", 0.1667, 1.0, 0.5366], ["C", 0.3333, 0.3333, 0.5366], ["C", 0.5, 0.6667, 0.5366], ["C", 0.5, 0.1667, 0.5366], ["C", 0.6667, 0.5, 0.5366], ["C", 0.8333, 0.8333, 0.5366], ["C", 0.6667, 1.0, 0.5366], ["C", 0.8333, 0.3333, 0.5366], ["C", 0.0, 0.6667, 0.5366], ["C", 0.0, 0.1667, 0.5366], ["Si", 0.1667, 0.5, 0.4947], ["Si", 0.3333, 0.8333, 0.4947], ["Si", 0.1667, 1.0, 0.4947], ["Si", 0.3333, 0.3333, 0.4947], ["Si", 0.5, 0.6667, 0.4947], ["Si", 0.5, 0.1667, 0.4947], ["Si", 0.6667, 0.5, 0.4947], ["Si", 0.8333, 0.8333, 0.4947], ["Si", 0.6667, 1.0, 0.4947], ["Si", 0.8333, 0.3333, 0.4947], ["Si", 0.0, 0.6667, 0.4947], ["Si", 0.0, 0.1667, 0.4947], ["C", 0.1667, 0.6667, 0.4807], ["C", 0.3333, 0.0, 0.4807], ["C", 0.1667, 0.1667, 0.4807], ["C", 0.3333, 0.5, 0.4807], ["C", 0.5, 0.8333, 0.4807], ["C", 0.5, 0.3333, 0.4807], ["C", 0.6667, 0.6667, 0.4807], ["C", 0.8333, 0.0, 0.4807], ["C", 0.6667, 0.1667, 0.4807], ["C", 0.8333, 0.5, 0.4807], ["C", 0.0, 0.8333, 0.4807], ["C", 0.0, 0.3333, 0.4807], ["Si", 0.1667, 0.6667, 0.439], ["Si", 0.3333, 0.0, 0.439], ["Si", 0.1667, 0.1667, 0.439], ["Si", 0.3333, 0.5, 0.439], ["Si", 0.5, 0.8333, 0.439], ["Si", 0.5, 0.3333, 0.439], ["Si", 0.6667, 0.6667, 0.439], ["Si", 0.8333, 0.0, 0.439], ["Si", 0.6667, 0.1667, 0.439], ["Si", 0.8333, 0.5, 0.439], ["Si", 0.0, 0.8333, 0.439], ["Si", 0.0, 0.3333, 0.439], ["C", 1.0, 0.5, 0.4252], ["C", 0.1667, 0.8333, 0.4252], ["C", 0.0, 0.0, 0.4252], ["C", 0.1667, 0.3333, 0.4252], ["C", 0.3333, 0.6667, 0.4252], ["C", 0.3333, 0.1667, 0.4252], ["C", 0.5, 0.5, 0.4252], ["C", 0.6667, 0.8333, 0.4252], ["C", 0.5, 1.0, 0.4252], ["C", 0.6667, 0.3333, 0.4252], ["C", 0.8333, 0.6667, 0.4252], ["C", 0.8333, 0.1667, 0.4252], ["Si", 1.0, 0.5, 0.3833], ["Si", 0.1667, 0.8333, 0.3833], ["Si", 0.0, 0.0, 0.3833], ["Si", 0.1667, 0.3333, 0.3833], ["Si", 0.3333, 0.6667, 0.3833], ["Si", 0.3333, 0.1667, 0.3833], ["Si", 0.5, 0.5, 0.3833], ["Si", 0.6667, 0.8333, 0.3833], ["Si", 0.5, 1.0, 0.3833], ["Si", 0.6667, 0.3333, 0.3833], ["Si", 0.8333, 0.6667, 0.3833], ["Si", 0.8333, 0.1667, 0.3833], ["C", 0.1667, 0.6667, 0.3694], ["C", 0.3333, 0.0, 0.3694], ["C", 0.1667, 0.1667, 0.3694], ["C", 0.3333, 0.5, 0.3694], ["C", 0.5, 0.8333, 0.3694], ["C", 0.5, 0.3333, 0.3694], ["C", 0.6667, 0.6667, 0.3694], ["C", 0.8333, 0.0, 0.3694], ["C", 0.6667, 0.1667, 0.3694], ["C", 0.8333, 0.5, 0.3694], ["C", 0.0, 0.8333, 0.3694], ["C", 0.0, 0.3333, 0.3694], ["H", 0.1667, 0.6667, 0.3457], ["H", 0.3333, 0.0, 0.3457], ["H", 0.1667, 0.1667, 0.3457], ["H", 0.3333, 0.5, 0.3457], ["H", 0.5, 0.8333, 0.3457], ["H", 0.5, 0.3333, 0.3457], ["H", 0.6667, 0.6667, 0.3457], ["H", 0.8333, 0.0, 0.3457], ["H", 0.6667, 0.1667, 0.3457], ["H", 0.8333, 0.5, 0.3457], ["H", 0.0, 0.8333, 0.3457], ["H", 0.0, 0.3333, 0.3457], ["Si", 0.0022, 0.5048, 0.9987], ["Si", 0.1642, 0.8357, 0.9995], ["Si", 0.0033, 0.0036, 0.0009], ["Si", 0.1724, 0.3367, 0.999], ["Si", 0.3333, 0.6741, 0.9994], ["Si", 0.3379, 0.1709, 0.9998], ["Si", 0.5026, 0.5065, 0.9993], ["Si", 0.6665, 0.838, 0.0001], ["Si", 0.5006, 0.0029, 0.9998], ["Si", 0.6722, 0.3374, 0.9984], ["Si", 0.8326, 0.6761, 0.9984], ["Si", 0.8414, 0.1699, 0.9999], ["C", 0.166, 0.6703, 0.0138], ["C", 0.3334, 0.0024, 0.0134], ["C", 0.17, 0.1699, 0.0136], ["C", 0.3349, 0.5049, 0.0131], ["C", 0.5013, 0.8376, 0.0139], ["C", 0.5043, 0.3379, 0.0129], ["C", 0.6675, 0.6717, 0.0136], ["C", 0.8359, 0.002, 0.014], ["C", 0.6712, 0.1701, 0.0129], ["C", 0.8351, 0.507, 0.0121], ["C", 0.9997, 0.8365, 0.0139], ["C", 0.0052, 0.3384, 0.0131], ["Si", 0.1664, 0.6671, 0.0554], ["Si", 0.3332, 0.0002, 0.0554], ["Si", 0.1673, 0.1673, 0.0556], ["Si", 0.3333, 0.5009, 0.0552], ["Si", 0.5002, 0.8339, 0.0556], ["Si", 0.5009, 0.3341, 0.0551], ["Si", 0.6668, 0.6674, 0.0555], ["Si", 0.8336, 0.0001, 0.0558], ["Si", 0.6676, 0.1674, 0.0551], ["Si", 0.8335, 0.5015, 0.0548], ["Si", 0.9996, 0.8334, 0.0557], ["Si", 0.0012, 0.3346, 0.0552], ["C", 0.1667, 0.5, 0.0695], ["C", 0.3333, 0.8333, 0.0695], ["C", 0.1667, 1.0, 0.0695], ["C", 0.3333, 0.3333, 0.0695], ["C", 0.5, 0.6667, 0.0695], ["C", 0.5, 0.1667, 0.0695], ["C", 0.6667, 0.5, 0.0695], ["C", 0.8333, 0.8333, 0.0695], ["C", 0.6667, 1.0, 0.0695], ["C", 0.8333, 0.3333, 0.0695], ["C", 0.0, 0.6667, 0.0695], ["C", 0.0, 0.1667, 0.0695], ["Si", 0.1667, 0.5, 0.1114], ["Si", 0.3333, 0.8333, 0.1114], ["Si", 0.1667, 1.0, 0.1114], ["Si", 0.3333, 0.3333, 0.1114], ["Si", 0.5, 0.6667, 0.1114], ["Si", 0.5, 0.1667, 0.1114], ["Si", 0.6667, 0.5, 0.1114], ["Si", 0.8333, 0.8333, 0.1114], ["Si", 0.6667, 1.0, 0.1114], ["Si", 0.8333, 0.3333, 0.1114], ["Si", 0.0, 0.6667, 0.1114], ["Si", 0.0, 0.1667, 0.1114], ["C", 0.1667, 0.6667, 0.1253], ["C", 0.3333, 0.0, 0.1253], ["C", 0.1667, 0.1667, 0.1253], ["C", 0.3333, 0.5, 0.1253], ["C", 0.5, 0.8333, 0.1253], ["C", 0.5, 0.3333, 0.1253], ["C", 0.6667, 0.6667, 0.1253], ["C", 0.8333, 0.0, 0.1253], ["C", 0.6667, 0.1667, 0.1253], ["C", 0.8333, 0.5, 0.1253], ["C", 0.0, 0.8333, 0.1253], ["C", 0.0, 0.3333, 0.1253], ["Si", 0.1667, 0.6667, 0.1671], ["Si", 0.3333, 0.0, 0.1671], ["Si", 0.1667, 0.1667, 0.1671], ["Si", 0.3333, 0.5, 0.1671], ["Si", 0.5, 0.8333, 0.1671], ["Si", 0.5, 0.3333, 0.1671], ["Si", 0.6667, 0.6667, 0.1671], ["Si", 0.8333, 0.0, 0.1671], ["Si", 0.6667, 0.1667, 0.1671], ["Si", 0.8333, 0.5, 0.1671], ["Si", 0.0, 0.8333, 0.1671], ["Si", 0.0, 0.3333, 0.1671], ["C", 1.0, 0.5, 0.1809], ["C", 0.1667, 0.8333, 0.1809], ["C", 0.0, 0.0, 0.1809], ["C", 0.1667, 0.3333, 0.1809], ["C", 0.3333, 0.6667, 0.1809], ["C", 0.3333, 0.1667, 0.1809], ["C", 0.5, 0.5, 0.1809], ["C", 0.6667, 0.8333, 0.1809], ["C", 0.5, 1.0, 0.1809], ["C", 0.6667, 0.3333, 0.1809], ["C", 0.8333, 0.6667, 0.1809], ["C", 0.8333, 0.1667, 0.1809], ["Si", 1.0, 0.5, 0.2227], ["Si", 0.1667, 0.8333, 0.2227], ["Si", 0.0, 0.0, 0.2227], ["Si", 0.1667, 0.3333, 0.2227], ["Si", 0.3333, 0.6667, 0.2227], ["Si", 0.3333, 0.1667, 0.2227], ["Si", 0.5, 0.5, 0.2227], ["Si", 0.6667, 0.8333, 0.2227], ["Si", 0.5, 1.0, 0.2227], ["Si", 0.6667, 0.3333, 0.2227], ["Si", 0.8333, 0.6667, 0.2227], ["Si", 0.8333, 0.1667, 0.2227], ["C", 0.1667, 0.6667, 0.2367], ["C", 0.3333, 0.0, 0.2367], ["C", 0.1667, 0.1667, 0.2367], ["C", 0.3333, 0.5, 0.2367], ["C", 0.5, 0.8333, 0.2367], ["C", 0.5, 0.3333, 0.2367], ["C", 0.6667, 0.6667, 0.2367], ["C", 0.8333, 0.0, 0.2367], ["C", 0.6667, 0.1667, 0.2367], ["C", 0.8333, 0.5, 0.2367], ["C", 0.0, 0.8333, 0.2367], ["C", 0.0, 0.3333, 0.2367], ["H", 0.1667, 0.6667, 0.2603], ["H", 0.3333, 0.0, 0.2603], ["H", 0.1667, 0.1667, 0.2603], ["H", 0.3333, 0.5, 0.2603], ["H", 0.5, 0.8333, 0.2603], ["H", 0.5, 0.3333, 0.2603], ["H", 0.6667, 0.6667, 0.2603], ["H", 0.8333, 0.0, 0.2603], ["H", 0.6667, 0.1667, 0.2603], ["H", 0.8333, 0.5, 0.2603], ["H", 0.0, 0.8333, 0.2603], ["H", 0.0, 0.3333, 0.2603], ["O", 0.6989, 0.9045, 0.9016], ["Ca", 0.0853, 0.9905, 0.8664], ["O", 0.2108, 0.8679, 0.8556], ["Ca", 0.3245, 0.194, 0.7985], ["O", 0.4693, 0.8467, 0.7006], ["O", 0.5073, 0.5161, 0.9634], ["O", 0.1675, 0.6893, 0.6905], ["Ca", 0.9527, 0.1223, 0.6741], ["O", 0.8112, 0.517, 0.6962], ["O", 0.2032, 0.4227, 0.7912], ["Zr", 0.3385, 0.8687, 0.6705], ["O", 0.3937, 0.7608, 0.8311], ["O", 0.9997, 0.1794, 0.8459], ["O", 0.6751, 0.8476, 0.9634], ["O", 0.9836, 0.0639, 0.9072], ["O", 0.138, 0.1634, 0.7026], ["O", 0.2472, 0.0389, 0.9062], ["Ca", 0.9918, 0.7486, 0.6811], ["O", 0.4869, 0.4794, 0.6413], ["Zr", 0.6363, 0.4934, 0.6718], ["Ca", 0.7904, 0.3018, 0.6727], ["Ca", 0.4203, 0.0996, 0.8634], ["O", 0.0315, 0.0129, 0.6429], ["O", 0.8731, 0.7125, 0.8131], ["O", 0.6477, 0.3401, 0.6417], ["Zr", 0.4004, 0.5822, 0.8077], ["O", 0.6941, 0.3898, 0.8281], ["Zr", 0.0118, 0.7773, 0.778], ["Zr", 0.4187, 0.8932, 0.7942], ["O", 0.2741, 0.4831, 0.8473], ["Ca", 0.6821, 0.1495, 0.9397], ["Ca", 0.3657, 0.5537, 0.9343], ["O", 0.823, 0.1631, 0.6411], ["O", 0.4859, 0.4753, 0.7842], ["O", 0.5071, 0.5988, 0.8939], ["Zr", 0.8271, 0.0894, 0.8758], ["Ca", 0.2642, 0.7104, 0.7375], ["O", 0.0242, 0.5154, 0.8468], ["O", 0.7885, 0.9128, 0.8469], ["O", 0.8582, 0.1677, 0.9639], ["O", 0.2998, 0.2107, 0.8473], ["O", 0.667, 0.8317, 0.6404], ["Zr", 0.6852, 0.212, 0.8068], ["O", 0.8448, 0.7483, 0.8992], ["O", 0.3173, 0.1945, 0.749], ["O", 0.6773, 0.3335, 0.9619], ["Zr", 0.6105, 0.8003, 0.6822], ["O", 0.0016, 0.4935, 0.6435], ["O", 0.1722, 0.8442, 0.642], ["Zr", 0.1804, 0.1391, 0.9331], ["Zr", 0.4612, 0.1505, 0.7272], ["O", 0.7045, 0.1539, 0.8507], ["Ca", 0.7836, 0.3891, 0.8711], ["O", 0.4951, 0.0025, 0.9638], ["O", 0.0789, 0.9907, 0.787], ["O", 0.9873, 0.3385, 0.6961], ["Zr", 0.1568, 0.4965, 0.6767], ["Zr", 0.2142, 0.6896, 0.8602], ["Zr", 0.8292, 0.8757, 0.9359], ["O", 0.3386, 0.1759, 0.963], ["Ca", 0.5258, 0.364, 0.9357], ["O", 0.0003, 0.5044, 0.9624], ["Zr", 0.8051, 0.451, 0.7388], ["O", 0.2005, 0.6626, 0.9033], ["O", 0.4558, 0.0861, 0.8126], ["O", 0.0066, 0.0041, 0.9633], ["O", 0.0048, 0.5305, 0.7491], ["Zr", 0.0662, 0.3703, 0.8266], ["Zr", 0.0906, 0.0581, 0.7401], ["O", 0.6502, 0.3293, 0.7721], ["O", 0.8441, 0.2567, 0.9013], ["O", 0.1701, 0.3415, 0.6445], ["O", 0.3383, 0.0347, 0.6925], ["Ca", 0.8753, 0.0289, 0.8018], ["O", 0.6819, 0.2282, 0.72], ["O", 0.7955, 0.6122, 0.7608], ["O", 0.1499, 0.8332, 0.9634], ["O", 0.5717, 0.5843, 0.8369], ["O", 0.4919, 0.9964, 0.6409], ["O", 0.1815, 0.3281, 0.9623], ["O", 0.8136, 0.6555, 0.6436], ["Ca", 0.2857, 0.2007, 0.6672], ["O", 0.2653, 0.5099, 0.7149], ["O", 0.6004, 0.6243, 0.6989], ["O", 0.6498, 0.0145, 0.7898], ["Ca", 0.6856, 0.0241, 0.7391], ["O", 0.7744, 0.9519, 0.7013], ["Zr", 0.4008, 0.3981, 0.871], ["Ca", 0.3217, 0.8591, 0.935], ["Ca", 0.9871, 0.6648, 0.9347], ["O", 0.2006, 0.7852, 0.7834], ["O", 0.9385, 0.1049, 0.7531], ["Ca", 0.0205, 0.3462, 0.9355], ["O", 0.4385, 0.9809, 0.7505], ["O", 0.4309, 0.7179, 0.7741], ["O", 0.3315, 0.6893, 0.9638], ["O", 0.3328, 0.6772, 0.6443], ["O", 0.492, 0.3322, 0.6988], ["O", 0.0329, 0.8507, 0.7334], ["O", 0.2831, 0.3282, 0.9086], ["Ca", 0.4324, 0.4625, 0.7333], ["Ca", 0.06, 0.3527, 0.7463], ["O", 0.8342, 0.7035, 0.9615], ["Zr", 0.6873, 0.7372, 0.8725], ["Zr", 0.6874, 0.5314, 0.8013], ["O", 0.5507, 0.3398, 0.8853], ["O", 0.8993, 0.2823, 0.7973]]}, "structure_after_r2scan": {"lattice_angstrom": [[9.228, 5.328, 0.0], [-9.228, 5.328, 0.0], [0.0, 0.0, 45.217]], "sites_fractional": [["Si", 0.998, 0.4957, 0.6082], ["Si", 0.1615, 0.8289, 0.6067], ["Si", 0.0023, 0.9965, 0.6078], ["Si", 0.1654, 0.3346, 0.6081], ["Si", 0.3332, 0.6664, 0.6074], ["Si", 0.3332, 0.1653, 0.5963], ["Si", 0.4956, 0.4987, 0.606], ["Si", 0.6677, 0.8326, 0.6054], ["Si", 0.5021, 0.9992, 0.6059], ["Si", 0.6638, 0.33, 0.6059], ["Si", 0.8264, 0.6608, 0.6083], ["Si", 0.832, 0.1627, 0.6063], ["C", 0.1653, 0.6644, 0.5932], ["C", 0.3314, 0.9965, 0.592], ["C", 0.1661, 0.1675, 0.5926], ["C", 0.3306, 0.4992, 0.5929], ["C", 0.4993, 0.8319, 0.5923], ["C", 0.4996, 0.3336, 0.5912], ["C", 0.6639, 0.6633, 0.5923], ["C", 0.8362, 0.9983, 0.5924], ["C", 0.6656, 0.1654, 0.592], ["C", 0.8319, 0.4975, 0.5934], ["C", 0.9956, 0.8281, 0.5933], ["C", 0.9996, 0.3313, 0.5928], ["Si", 0.1657, 0.6655, 0.5512], ["Si", 0.3329, 0.9984, 0.5494], ["Si", 0.1655, 0.1672, 0.5497], ["Si", 0.3324, 0.5006, 0.5509], ["Si", 0.5, 0.8328, 0.5507], ["Si", 0.5009, 0.3344, 0.5491], ["Si", 0.6664, 0.6663, 0.5507], ["Si", 0.834, 0.9993, 0.5508], ["Si", 0.6672, 0.1665, 0.5505], ["Si", 0.8339, 0.4997, 0.5512], ["Si", 0.9978, 0.8312, 0.5512], ["Si", 0.0003, 0.3337, 0.5511], ["C", 0.1667, 0.5, 0.5366], ["C", 0.3333, 0.8333, 0.5366], ["C", 0.1667, 1.0, 0.5366], ["C", 0.3333, 0.3333, 0.5366], ["C", 0.5, 0.6667, 0.5366], ["C", 0.5, 0.1667, 0.5366], ["C", 0.6667, 0.5, 0.5366], ["C", 0.8333, 0.8333, 0.5366], ["C", 0.6667, 1.0, 0.5366], ["C", 0.8333, 0.3333, 0.5366], ["C", 0.0, 0.6667, 0.5366], ["C", 0.0, 0.1667, 0.5366], ["Si", 0.1667, 0.5, 0.4947], ["Si", 0.3333, 0.8333, 0.4947], ["Si", 0.1667, 1.0, 0.4947], ["Si", 0.3333, 0.3333, 0.4947], ["Si", 0.5, 0.6667, 0.4947], ["Si", 0.5, 0.1667, 0.4947], ["Si", 0.6667, 0.5, 0.4947], ["Si", 0.8333, 0.8333, 0.4947], ["Si", 0.6667, 1.0, 0.4947], ["Si", 0.8333, 0.3333, 0.4947], ["Si", 0.0, 0.6667, 0.4947], ["Si", 0.0, 0.1667, 0.4947], ["C", 0.1667, 0.6667, 0.4807], ["C", 0.3333, 0.0, 0.4807], ["C", 0.1667, 0.1667, 0.4807], ["C", 0.3333, 0.5, 0.4807], ["C", 0.5, 0.8333, 0.4807], ["C", 0.5, 0.3333, 0.4807], ["C", 0.6667, 0.6667, 0.4807], ["C", 0.8333, 0.0, 0.4807], ["C", 0.6667, 0.1667, 0.4807], ["C", 0.8333, 0.5, 0.4807], ["C", 0.0, 0.8333, 0.4807], ["C", 0.0, 0.3333, 0.4807], ["Si", 0.1667, 0.6667, 0.439], ["Si", 0.3333, 0.0, 0.439], ["Si", 0.1667, 0.1667, 0.439], ["Si", 0.3333, 0.5, 0.439], ["Si", 0.5, 0.8333, 0.439], ["Si", 0.5, 0.3333, 0.439], ["Si", 0.6667, 0.6667, 0.439], ["Si", 0.8333, 0.0, 0.439], ["Si", 0.6667, 0.1667, 0.439], ["Si", 0.8333, 0.5, 0.439], ["Si", 0.0, 0.8333, 0.439], ["Si", 0.0, 0.3333, 0.439], ["C", 1.0, 0.5, 0.4252], ["C", 0.1667, 0.8333, 0.4252], ["C", 0.0, 0.0, 0.4252], ["C", 0.1667, 0.3333, 0.4252], ["C", 0.3333, 0.6667, 0.4252], ["C", 0.3333, 0.1667, 0.4252], ["C", 0.5, 0.5, 0.4252], ["C", 0.6667, 0.8333, 0.4252], ["C", 0.5, 1.0, 0.4252], ["C", 0.6667, 0.3333, 0.4252], ["C", 0.8333, 0.6667, 0.4252], ["C", 0.8333, 0.1667, 0.4252], ["Si", 1.0, 0.5, 0.3833], ["Si", 0.1667, 0.8333, 0.3833], ["Si", 0.0, 0.0, 0.3833], ["Si", 0.1667, 0.3333, 0.3833], ["Si", 0.3333, 0.6667, 0.3833], ["Si", 0.3333, 0.1667, 0.3833], ["Si", 0.5, 0.5, 0.3833], ["Si", 0.6667, 0.8333, 0.3833], ["Si", 0.5, 1.0, 0.3833], ["Si", 0.6667, 0.3333, 0.3833], ["Si", 0.8333, 0.6667, 0.3833], ["Si", 0.8333, 0.1667, 0.3833], ["C", 0.1667, 0.6667, 0.3694], ["C", 0.3333, 0.0, 0.3694], ["C", 0.1667, 0.1667, 0.3694], ["C", 0.3333, 0.5, 0.3694], ["C", 0.5, 0.8333, 0.3694], ["C", 0.5, 0.3333, 0.3694], ["C", 0.6667, 0.6667, 0.3694], ["C", 0.8333, 0.0, 0.3694], ["C", 0.6667, 0.1667, 0.3694], ["C", 0.8333, 0.5, 0.3694], ["C", 0.0, 0.8333, 0.3694], ["C", 0.0, 0.3333, 0.3694], ["H", 0.1667, 0.6667, 0.3457], ["H", 0.3333, 0.0, 0.3457], ["H", 0.1667, 0.1667, 0.3457], ["H", 0.3333, 0.5, 0.3457], ["H", 0.5, 0.8333, 0.3457], ["H", 0.5, 0.3333, 0.3457], ["H", 0.6667, 0.6667, 0.3457], ["H", 0.8333, 0.0, 0.3457], ["H", 0.6667, 0.1667, 0.3457], ["H", 0.8333, 0.5, 0.3457], ["H", 0.0, 0.8333, 0.3457], ["H", 0.0, 0.3333, 0.3457], ["Si", 0.0015, 0.5011, 0.999], ["Si", 0.1634, 0.8323, 0.9999], ["Si", 0.0011, 0.0007, 0.0012], ["Si", 0.1709, 0.3339, 0.9991], ["Si", 0.3331, 0.6699, 0.9999], ["Si", 0.3366, 0.1687, 0.0], ["Si", 0.5006, 0.5046, 0.9999], ["Si", 0.6663, 0.836, 0.0008], ["Si", 0.4989, 0.9998, 0.9998], ["Si", 0.6699, 0.3364, 0.9989], ["Si", 0.8316, 0.6724, 0.9997], ["Si", 0.838, 0.1677, 0.0002], ["C", 0.1657, 0.6675, 0.0139], ["C", 0.3323, 0.0002, 0.0134], ["C", 0.1685, 0.1672, 0.0136], ["C", 0.3333, 0.5019, 0.0136], ["C", 0.5006, 0.8352, 0.0141], ["C", 0.5024, 0.3361, 0.0132], ["C", 0.6666, 0.6695, 0.0141], ["C", 0.835, 0.0009, 0.0143], ["C", 0.6686, 0.1682, 0.013], ["C", 0.8348, 0.5044, 0.0125], ["C", 0.9992, 0.8344, 0.0142], ["C", 0.0036, 0.3355, 0.0133], ["Si", 0.1663, 0.6665, 0.0554], ["Si", 0.333, 0.9998, 0.0554], ["Si", 0.167, 0.1668, 0.0556], ["Si", 0.3329, 0.5002, 0.0553], ["Si", 0.5001, 0.8335, 0.0556], ["Si", 0.5005, 0.3337, 0.0552], ["Si", 0.6666, 0.667, 0.0557], ["Si", 0.8335, 0.0, 0.0559], ["Si", 0.6669, 0.1669, 0.0551], ["Si", 0.8336, 0.501, 0.055], ["Si", 0.9997, 0.8331, 0.0558], ["Si", 0.0011, 0.3341, 0.0553], ["C", 0.1667, 0.5, 0.0695], ["C", 0.3333, 0.8333, 0.0695], ["C", 0.1667, 1.0, 0.0695], ["C", 0.3333, 0.3333, 0.0695], ["C", 0.5, 0.6667, 0.0695], ["C", 0.5, 0.1667, 0.0695], ["C", 0.6667, 0.5, 0.0695], ["C", 0.8333, 0.8333, 0.0695], ["C", 0.6667, 1.0, 0.0695], ["C", 0.8333, 0.3333, 0.0695], ["C", 0.0, 0.6667, 0.0695], ["C", 0.0, 0.1667, 0.0695], ["Si", 0.1667, 0.5, 0.1114], ["Si", 0.3333, 0.8333, 0.1114], ["Si", 0.1667, 1.0, 0.1114], ["Si", 0.3333, 0.3333, 0.1114], ["Si", 0.5, 0.6667, 0.1114], ["Si", 0.5, 0.1667, 0.1114], ["Si", 0.6667, 0.5, 0.1114], ["Si", 0.8333, 0.8333, 0.1114], ["Si", 0.6667, 1.0, 0.1114], ["Si", 0.8333, 0.3333, 0.1114], ["Si", 0.0, 0.6667, 0.1114], ["Si", 0.0, 0.1667, 0.1114], ["C", 0.1667, 0.6667, 0.1253], ["C", 0.3333, 0.0, 0.1253], ["C", 0.1667, 0.1667, 0.1253], ["C", 0.3333, 0.5, 0.1253], ["C", 0.5, 0.8333, 0.1253], ["C", 0.5, 0.3333, 0.1253], ["C", 0.6667, 0.6667, 0.1253], ["C", 0.8333, 0.0, 0.1253], ["C", 0.6667, 0.1667, 0.1253], ["C", 0.8333, 0.5, 0.1253], ["C", 0.0, 0.8333, 0.1253], ["C", 0.0, 0.3333, 0.1253], ["Si", 0.1667, 0.6667, 0.1671], ["Si", 0.3333, 0.0, 0.1671], ["Si", 0.1667, 0.1667, 0.1671], ["Si", 0.3333, 0.5, 0.1671], ["Si", 0.5, 0.8333, 0.1671], ["Si", 0.5, 0.3333, 0.1671], ["Si", 0.6667, 0.6667, 0.1671], ["Si", 0.8333, 0.0, 0.1671], ["Si", 0.6667, 0.1667, 0.1671], ["Si", 0.8333, 0.5, 0.1671], ["Si", 0.0, 0.8333, 0.1671], ["Si", 0.0, 0.3333, 0.1671], ["C", 1.0, 0.5, 0.1809], ["C", 0.1667, 0.8333, 0.1809], ["C", 0.0, 0.0, 0.1809], ["C", 0.1667, 0.3333, 0.1809], ["C", 0.3333, 0.6667, 0.1809], ["C", 0.3333, 0.1667, 0.1809], ["C", 0.5, 0.5, 0.1809], ["C", 0.6667, 0.8333, 0.1809], ["C", 0.5, 1.0, 0.1809], ["C", 0.6667, 0.3333, 0.1809], ["C", 0.8333, 0.6667, 0.1809], ["C", 0.8333, 0.1667, 0.1809], ["Si", 1.0, 0.5, 0.2227], ["Si", 0.1667, 0.8333, 0.2227], ["Si", 0.0, 0.0, 0.2227], ["Si", 0.1667, 0.3333, 0.2227], ["Si", 0.3333, 0.6667, 0.2227], ["Si", 0.3333, 0.1667, 0.2227], ["Si", 0.5, 0.5, 0.2227], ["Si", 0.6667, 0.8333, 0.2227], ["Si", 0.5, 1.0, 0.2227], ["Si", 0.6667, 0.3333, 0.2227], ["Si", 0.8333, 0.6667, 0.2227], ["Si", 0.8333, 0.1667, 0.2227], ["C", 0.1667, 0.6667, 0.2367], ["C", 0.3333, 0.0, 0.2367], ["C", 0.1667, 0.1667, 0.2367], ["C", 0.3333, 0.5, 0.2367], ["C", 0.5, 0.8333, 0.2367], ["C", 0.5, 0.3333, 0.2367], ["C", 0.6667, 0.6667, 0.2367], ["C", 0.8333, 0.0, 0.2367], ["C", 0.6667, 0.1667, 0.2367], ["C", 0.8333, 0.5, 0.2367], ["C", 0.0, 0.8333, 0.2367], ["C", 0.0, 0.3333, 0.2367], ["H", 0.1667, 0.6667, 0.2603], ["H", 0.3333, 0.0, 0.2603], ["H", 0.1667, 0.1667, 0.2603], ["H", 0.3333, 0.5, 0.2603], ["H", 0.5, 0.8333, 0.2603], ["H", 0.5, 0.3333, 0.2603], ["H", 0.6667, 0.6667, 0.2603], ["H", 0.8333, 0.0, 0.2603], ["H", 0.6667, 0.1667, 0.2603], ["H", 0.8333, 0.5, 0.2603], ["H", 0.0, 0.8333, 0.2603], ["H", 0.0, 0.3333, 0.2603], ["O", 0.689, 0.8667, 0.9006], ["Ca", 0.0764, 0.9521, 0.868], ["O", 0.2099, 0.8345, 0.8592], ["Ca", 0.3058, 0.1404, 0.7993], ["O", 0.4711, 0.8306, 0.7002], ["O", 0.503, 0.5144, 0.9642], ["O", 0.1679, 0.6717, 0.691], ["Ca", 0.9439, 0.1032, 0.6745], ["O", 0.8031, 0.4952, 0.6959], ["O", 0.1964, 0.3989, 0.7915], ["Zr", 0.3372, 0.8492, 0.6697], ["O", 0.3914, 0.7296, 0.831], ["O", 0.9975, 0.1536, 0.8469], ["O", 0.6778, 0.8452, 0.9642], ["O", 0.9746, 0.0383, 0.9077], ["O", 0.1298, 0.1411, 0.7034], ["O", 0.2351, 0.0085, 0.908], ["Ca", 0.9878, 0.7213, 0.6806], ["O", 0.4892, 0.4821, 0.6418], ["Zr", 0.6274, 0.474, 0.6719], ["Ca", 0.781, 0.2839, 0.6726], ["Ca", 0.4178, 0.0669, 0.8644], ["O", 0.0344, 0.0104, 0.6428], ["O", 0.8729, 0.6637, 0.8118], ["O", 0.6423, 0.3283, 0.6417], ["Zr", 0.396, 0.5499, 0.8076], ["O", 0.6798, 0.3517, 0.8292], ["Zr", 0.0023, 0.7343, 0.7756], ["Zr", 0.4162, 0.861, 0.7941], ["O", 0.274, 0.4528, 0.8479], ["Ca", 0.6745, 0.1545, 0.9398], ["Ca", 0.3595, 0.5424, 0.933], ["O", 0.8244, 0.156, 0.6415], ["O", 0.4763, 0.4403, 0.7845], ["O", 0.5213, 0.5548, 0.8969], ["Zr", 0.8241, 0.0583, 0.8765], ["Ca", 0.2688, 0.6939, 0.7367], ["O", 0.0225, 0.4815, 0.8506], ["O", 0.8029, 0.8832, 0.848], ["O", 0.8487, 0.1658, 0.9643], ["O", 0.2957, 0.1751, 0.8481], ["O", 0.6705, 0.8328, 0.641], ["Zr", 0.6792, 0.1793, 0.8076], ["O", 0.8496, 0.7237, 0.8999], ["O", 0.3075, 0.1604, 0.7498], ["O", 0.6743, 0.3368, 0.9625], ["Zr", 0.6087, 0.7786, 0.6821], ["O", 0.9989, 0.488, 0.6443], ["O", 0.1708, 0.837, 0.6427], ["Zr", 0.1778, 0.1206, 0.9333], ["Zr", 0.4527, 0.1229, 0.7271], ["O", 0.6965, 0.1187, 0.8514], ["Ca", 0.7767, 0.3551, 0.8713], ["O", 0.4929, 0.9964, 0.9638], ["O", 0.0651, 0.95, 0.7861], ["O", 0.9792, 0.3234, 0.6971], ["Zr", 0.1504, 0.4768, 0.6767], ["Zr", 0.2182, 0.658, 0.8612], ["Zr", 0.823, 0.8578, 0.9368], ["O", 0.3376, 0.1729, 0.9632], ["Ca", 0.5277, 0.3719, 0.935], ["O", 0.9988, 0.4969, 0.9626], ["Zr", 0.7954, 0.4261, 0.7382], ["O", 0.23, 0.6379, 0.9038], ["O", 0.4503, 0.0503, 0.8138], ["O", 0.0006, 0.9968, 0.9637], ["O", 0.995, 0.5173, 0.7517], ["Zr", 0.0628, 0.3423, 0.8276], ["Zr", 0.0803, 0.0266, 0.7401], ["O", 0.6512, 0.3026, 0.7732], ["O", 0.8381, 0.2258, 0.9016], ["O", 0.1681, 0.3336, 0.6447], ["O", 0.3253, 0.0046, 0.6939], ["Ca", 0.8727, 0.0007, 0.8024], ["O", 0.6749, 0.2039, 0.7203], ["O", 0.7757, 0.5807, 0.7592], ["O", 0.1482, 0.8252, 0.9638], ["O", 0.5692, 0.5537, 0.8374], ["O", 0.4889, 0.9938, 0.6416], ["O", 0.1791, 0.3243, 0.9626], ["O", 0.8084, 0.6468, 0.6445], ["Ca", 0.2688, 0.162, 0.6677], ["O", 0.2574, 0.4881, 0.7153], ["O", 0.5911, 0.6013, 0.7], ["O", 0.6475, 0.9834, 0.7902], ["Ca", 0.6827, 0.0008, 0.7392], ["O", 0.7729, 0.9254, 0.7023], ["Zr", 0.3994, 0.3654, 0.8707], ["Ca", 0.3202, 0.843, 0.9357], ["Ca", 0.9799, 0.6551, 0.9358], ["O", 0.2008, 0.7625, 0.7832], ["O", 0.9378, 0.0841, 0.7541], ["Ca", 0.0151, 0.3331, 0.9357], ["O", 0.439, 0.9574, 0.7509], ["O", 0.4285, 0.6875, 0.7739], ["O", 0.3326, 0.6797, 0.9643], ["O", 0.3327, 0.669, 0.6442], ["O", 0.4848, 0.3075, 0.6988], ["O", 0.0223, 0.8198, 0.732], ["O", 0.2786, 0.3052, 0.9081], ["Ca", 0.4242, 0.4375, 0.7336], ["Ca", 0.0538, 0.3329, 0.7471], ["O", 0.8316, 0.6953, 0.9626], ["Zr", 0.6902, 0.7057, 0.8733], ["Zr", 0.678, 0.4923, 0.801], ["O", 0.5431, 0.2987, 0.887], ["O", 0.8939, 0.2531, 0.7989]]}, "definitions": "The barrier for holes is the channel's valence edge less the insulator's, and that for electrons is the insulator's conduction edge less the channel's. By our own rule, the glass's valence edge passes over one filled level for every 20 anions, which in oxides usually puts it 0.2 to 0.7 eV under the highest, and with nitrogen can put it further. Its conduction edge passes over up to as many empty levels that are spread over fewer than ten atoms.", "run_times": ["r²SCAN and HSE06 on the channel's crystal (8 atoms): 8 s on 16 vCPUs (Intel Xeon).", "melt, quench and vibrations of the glass with PET-MAD, 6 runs (105 atoms): 1,659 to 1,747 s each on 4 vCPUs (AMD EPYC).", "r²SCAN relaxation of the glass in the DFT code, 6 runs (105 atoms): 138 to 1,186 s each on 16 vCPUs (AMD EPYC, Intel Xeon).", "levels of the glass in the DFT code, once with HSE06 and twice with dielectric-dependent PBE0, 6 runs (105 atoms): 215 to 471 s each on 16 vCPUs (AMD EPYC, Intel Xeon).", "melt and quench of the insulator on the channel with PET-MAD, 10 runs (275 atoms): 671 to 1,191 s each on 16 vCPUs (AMD EPYC, Intel Xeon).", "r²SCAN relaxation of the stack in the DFT code, 10 runs (371 atoms): 197 to 833 s each on 16 vCPUs (AMD EPYC, Intel Xeon)."]}